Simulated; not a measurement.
{"fragment": "Ru(CO)4", "formula": "RuC4O4", "covered_by": "N(CH3)2*, 3 in the cell, or 3.1 a nm²", "face": "CsCl-type RuSi(110)", "about": "Part of a network of reactions for the thermal atomic layer deposition of RuSi on itself. The slab was cut from the crystal at rev-vdW-DF2's lattice (a = 2.931 Å), and is 6.3 Å thick, with its lowest 50% of atoms held and Ru and Si outermost. In rev-vdW-DF2 it had the lowest surface energy of 8 endings of 5 low-index faces that aren't polar, each in its smallest cell, at chemical potentials midway between those of the film's equilibria with its two neighbouring solids. In rev-vdW-DF2's tests of this slab with Cl, CO and an adatom, a finer k-mesh than the energies' moved an energy of adsorption by up to 0.03 eV (1.5%), a wider cell (where the site was the same) by 0.02 eV (1.1%), and more held layers by 0.04 eV (2.2%), where the percentages are of those energies' mean size. The film is taken to be this form of the crystal, though it may grow in another, or be amorphous.", "method": "Plane-wave PAW DFT in our DFT code. rev-vdW-DF2 made the structures and vibrations, from starts that learned potentials proposed, and r²SCAN+rVV10, optB88-vdW and RPBE are single points on those structures. optB88-vdW is close kin to rev-vdW-DF2, so their agreement shows little. RPBE has no dispersion, so it binds large fragments too weakly, to the slab and to each other. A star marks what is adsorbed. Energies are electronic, with no zero-point energy unless they say so. PET-MAD ran with D3 dispersion. The slab is Ru32Si32, with its lowest 32 atoms held, in a cell of 0.97 nm² by 25 Å, with a dipole correction. Its k-mesh is 2×2 shifted for structures and 3×3 for energies, which are extrapolated from a Gaussian smearing of 0.2 eV. Each energy had a search for lower electronic states. rev-vdW-DF2's also tested for a magnet, and the other methods have spin only where it found one. In a bond or a structure the slab's atoms are marked (s) and the layer's (l), and z is from the slab's highest atom under the layer alone. Atoms count as bonded within 1.22 times the sum of their covalent radii plus 0.1 Å, and hollows of different stacking aren't told apart. Wavenumbers are with the slab held still, so by the reduced mass the stretch of a bond to one of its atoms is too low, by up to about half where that atom is much the lighter. The layer is held still too, so the stretch of a heavy atom's bond to one of its light atoms can be several times too low. The layer's copies are spectators, and whatever the equation names is added to them. Every structure has that same count, which stay whole on the slab but are arranged anew, and its energy is taken against the layer alone, as its own search arranged it, which needn't be the lowest way. What is added can squeeze the spectators into the rest of a small cell, which can cost more than on a wide face at this coverage. Only a metal atom that is added, bare or in a complex, may bond to spectators, and not if one of its ligands is their like. Any other bond to one counts as another species, and so as another step. Whether such a layer would form, or last at a process's temperature, isn't tested here.", "the_layer_alone_in_rev-vdW-DF2": {"copies_by_their_bonds": {"N to 1 Ru and 1 Si": 3}}, "known_errors": ["Against 9 binding energies of H, O and small molecules on Ru, Rh and Ir, derived from measurements, the mean absolute error was 0.33 eV (29% of the mean size) in rev-vdW-DF2, 0.49 (43%) in r²SCAN+rVV10, 0.33 (29%) in optB88-vdW and 0.29 (25%) in RPBE. In rev-vdW-DF2, all of them were too strong. RPBE's error is mostly that of NH₃ and two alkanes, which it binds too weakly or not at all. In rev-vdW-DF2, 7 differences between them of over 0.2 eV (0.61 on average) were 25% off, and 100% had the right sign. So rev-vdW-DF2 missed our pass mark (0.2 eV and 25%, with differences under 50% off and 85% right in sign). Trends between faces are barely tested. No measured case had a halogen, a precursor or a large ligand, or was on Mo or a compound.", "In all 26 whole reactions that were checked against tabulated enthalpies (of metal halides, carbonyls and RuO₄), all four methods put the way from the gaseous precursor to the film too far uphill, by a mean 1.6 to 1.9 eV a molecule (47% to 57% of the mean size). Their spread doesn't show this error, and how it's shared among the steps is unknown.", "That check is of clean faces. Among spectators only two values were checked, water's binding among O on Ru and CO's barrier to burning among O on Rh (with 0.44 of a layer, against the measured 0.5), and the mean absolute error was 0.18 eV (20% of the mean size) in rev-vdW-DF2, 0.33 (37%) in r²SCAN+rVV10, 0.18 (21%) in optB88-vdW and 0.27 (30%) in RPBE. These are too few for a pass.", "A lower arrangement may exist. A fragment that is no step's reactant has seldom had such a start.", "Of 161 random states and tops on covered faces, a search twice as long from another seed found one lower by over 0.1 eV for 29 (18%), by 1.12 eV at most, and only a higher one for 25. It found one for 1 of the 2 that had none.", "In 14 random cases with no spin in the narrower cells, VASP's r²SCAN+rVV10 gave the saddles' heights over their two ends within 0.008 eV of this program's on average (1.0% of their mean size), and 0.04 eV at worst."], "search": "The learned potential PET-MAD relaxed 56 starts, and then 32 changes to the lowest. The starts brought the free molecule down onto the layer or into a hole in it, or took its poses from the clean face, so a lower form may lie behind a barrier. Some were set aside, as it broke up (2 starts). Another learned potential relaxed the lowest again. DFT relaxed 3 of the proposed structures.", "reaction": "Ru(CO)4(g) → Ru(CO)4*", "its_energy_eV": {"covered": {"rev-vdW-DF2": -3.41, "r²SCAN+rVV10": -3.81, "optB88-vdW": -3.49, "RPBE": -1.22, "range": "2.59 eV, 87% of their mean size (0.40 eV without RPBE)", "signs": "agree"}}, "entrance": "PET-MAD pressed the molecule through the layer onto the slab and lifted it off in several ways, and DFT relaxed only the highest point of the lowest one or two, with the height of its centre held and springs that keep its bonds from stretching far, which can raise it. A point whose layer then moved by over 0.8 Å is passed over, so the easiest way in may be lower. It lay 4.5 Å from the slab, and at -0.43 eV against the free molecule in rev-vdW-DF2. So no clear barrier over the gas was seen, but the potential may hide one further in. The layer moved by up to 0.3 Å in that relaxation, so a point further in may lie higher.", "in_rev-vdW-DF2": {"bonded": "Ru to 2 Ru and 2 Si; C to 1 Ru (×2)", "bonds_to_the_slab_Å": {"Ru1–Si(s)": [2.5, 2.6], "Ru1–Ru(s)": [2.89, 2.89], "C4–Ru(s)": [2.0], "C6–Ru(s)": [2.0]}, "own_bonds_Å": {"Ru1–C2": 1.91, "C2–O3": 1.16, "Ru1–C4": 2.17, "C4–O5": 1.19, "Ru1–C6": 2.17, "C6–O7": 1.19, "Ru1–C8": 1.88, "C8–O9": 1.16}, "bader_charge_e": -0.78, "bader_charges_e": {"Ru1": 0.44, "C2": 0.94, "O3": -1.12, "C4": 0.74, "O5": -1.14, "C6": 0.74, "O7": -1.14, "C8": 0.9, "O9": -1.14}, "work_function_eV": {"the_layer_alone": 3.39, "with_it": 4.53}, "wavenumbers_cm-1": "72 84 91 96 110 112 119 121 155 200 236 313 366 380 396 413 424 448 460 481 494 541 548 1752 1772 1916 1975", "to_the_nearest_spectators_Å": ["O7–H(l) 2.36", "O5–H(l) 2.36", "C2–H(l) 2.57"], "structure_Å": "Ru1 0.00 0.00 1.59; C2 0.54 0.78 3.25; O3 0.73 1.04 4.36; C4 1.87 -1.10 1.71; O5 2.50 -1.39 2.67; C6 -1.66 1.40 1.71; O7 -2.15 1.89 2.67; C8 -0.93 -1.31 2.55; O9 -1.50 -2.11 3.19; Si(s) 0.98 1.39 -0.39; Si(s) -0.85 -1.19 -0.43; Ru(s) 1.85 -1.17 -0.29; Ru(s) -1.72 1.35 -0.29; H(l) -3.75 3.61 2.97; H(l) 4.65 -2.33 2.97; H(l) 0.86 3.33 3.38"}, "notes": ["So that value says nothing of the layer's effect, and isn't given."], "doubts": ["Some of these results are doubtful; see the notes after them."], "notes_on_the_results": {"doubts": ["Ru(CO)4*, with the layer, moves an atom of the slab by about 0.78 Å, so it doesn't simply lie on the face as that was cut."]}, "run_times": ["a search for a fragment's layers with the learned potential PET-MAD (136 atoms): 4,438 s on 16 vCPUs (AMD EPYC).", "anneals by molecular dynamics, and relaxations with a learned potential, and not DFT (91 atoms): 113 s on one shared H100.", "relaxations with a learned potential, and not DFT, 2 runs (91 to 100 atoms): 1 s each on one shared H100.", "rev-vdW-DF2 relaxation of a slab in our DFT code, 8 runs (91 to 100 atoms): 64 to 337 s each on 16 vCPUs (AMD EPYC, Intel Xeon).", "rev-vdW-DF2 single point on a slab in our DFT code, with a search for lower electronic states, 4 runs (91 to 100 atoms): 26 to 228 s each on 16 vCPUs (AMD EPYC, Intel Xeon).", "a search for a fragment's poses with the learned potential PET-MAD (73 atoms): 1,102 s on 16 vCPUs (AMD EPYC).", "a search for a fragment's poses among spectators with the learned potential PET-MAD (100 atoms): 1,432 s on 16 vCPUs (Intel Xeon).", "r²SCAN+rVV10 single point on a slab in our DFT code, with a search for lower electronic states, 3 runs (91 to 100 atoms): 83 to 152 s each on 16 vCPUs (AMD EPYC).", "optB88-vdW single point on a slab in our DFT code, with a search for lower electronic states, 3 runs (91 to 100 atoms): 48 to 56 s each on 16 vCPUs (AMD EPYC, Intel Xeon).", "RPBE single point on a slab in our DFT code, with a search for lower electronic states, 3 runs (91 to 100 atoms): 34 to 64 s each on 16 vCPUs (AMD EPYC).", "rev-vdW-DF2 force constants of an adsorbate by finite differences in our DFT code, 2 runs (100 atoms): 363 to 471 s each on 16 vCPUs (AMD EPYC, Intel Xeon).", "rev-vdW-DF2 relaxation with a molecule's height held in our DFT code, with the learned potential PET-MAD choosing the steps, 2 runs (100 atoms): 238 to 417 s each on 16 vCPUs (AMD EPYC, Intel Xeon)."]}